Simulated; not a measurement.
{"formula": "C16H6O10V2", "space_group": "I4_122", "property": "band gap and magnetic moments under pressure", "method": {"name": "r²SCAN+rVV10, from cells of slightly less and more volume with the shape and atoms relaxed, at 0 K", "program": "dft", "known_error": "In our tests of r²SCAN on nine mostly stiff crystals without moments, the gap's dE/d ln V was on average 1.0 eV from the measured one and its dE/dP 7 meV per GPa, though a soft crystal's error per GPa can be many times that, and those tests say nothing of a magnet's slopes."}, "notes": ["The remaining notes are on the crystal's structure and ground state.", "Without a U, the gap in r²SCAN+rVV10 of a compound with moments on an open d shell can be several times too narrow.", "r²SCAN+rVV10 can choose the wrong magnetic order, or give one to a crystal that really has none."], "caution": "The crystal's structure or ground state is in some doubt; see the notes after the results.", "structure": {"cell": {"a": 15.008, "c": 11.866}, "sites": [["V", "8e", 0.1983, 0.8017, 0], ["H", "8c", 0, 0, 0.1098], ["H", "16g", 0.0707, 0.6245, 0.8288], ["C", "8c", 0, 0, 0.201], ["C", "8c", 0, 0, 0.4381], ["C", "16g", 0.0402, 0.5689, 0.8721], ["C", "16g", 0.0422, 0.5677, 0.9893], ["C", "16g", 0.0924, 0.6391, 0.0481], ["O", "8f", 0.7594, 0.25, 0.125], ["O", "16g", 0.1044, 0.711, -0.0062], ["O", "16g", 0.12, 0.6232, 0.146]], "relaxed_in": "r²SCAN+rVV10", "starting_structure": "a measured one from the Crystallography Open Database"}, "values": {"gap_slope_with_pressure_meV_per_GPa": -31.9, "gap_slope_with_log_volume_eV": 1.37, "least_direct_gap_slope_with_log_volume_eV": 1.19, "log_moment_slope_with_log_volume": 0.26, "hydrostatic_bulk_modulus_GPa": 42.8}, "ground_state": {"method": "r²SCAN+rVV10", "program": "dft", "energy_above_hull_meV_per_atom": 181, "band_gap_eV": 0.13, "magnetic_order": "ferromagnetic", "kind_of_order_is_decided_in_this_method": false}, "notes_on_the_results": {"notes": ["With 1% less and more volume (steps of 0.01 in ln V), and the shape and atoms relaxed, in the same magnetic order, the pressure changes by +0.43 and −0.43 GPa, which is a bulk modulus of 42.8 GPa. Each 1% of volume changes a by 0.41% and c by 0.19%.", "The r²SCAN+rVV10 gap changes by −14 meV when squeezed and by +13 meV when stretched, so dE/d ln V is 1.37 eV and dE/dP is −31.9 meV per GPa.", "The least direct gap changes by −13 meV when squeezed and by +11 meV when stretched, so its dE/d ln V is 1.19 eV and its dE/dP is −27.8 meV per GPa.", "The integral of the spin density's size, which is 0.08 μB per atom, changes by −0.24% when squeezed and by +0.28% when stretched, so d ln m/d ln V is 0.26. The net moment doesn't change.", "The remaining notes are on the crystal's structure and ground state.", "The magnetic order is undecided, since the lowest states are too close to rank with confidence."]}, "run_times": {"this_property": ["r²SCAN+rVV10 relaxation in a fixed cell, 5 runs (68 atoms, 32 k-points, spin-polarised): from 1.8 min (2 steps) to 3.3 min (7 steps) on 16 vCPUs (AMD EPYC), summing to 12 min.", "r²SCAN+rVV10 single point with band energies, 3 runs (68 atoms, 32 k-points, bands at 25 k-points, spin-polarised): 69 s to 1.7 min each on 16 vCPUs (AMD EPYC), summing to 4.4 min.", "Together these used 4.4 vCPU-hours."]}}